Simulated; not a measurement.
{"film": "amorphous InGaZnO₄", "defect": "one H in an oxygen vacancy", "method": "Plane-wave PAW DFT in VASP 6.6.1, with the potentials In_d, Ga_d_GW, Zn, O and H, at 450 eV, in a periodic amorphous cell of about 72 metal atoms, made self-consistent at the one k-point (¼, ¼, ¼). Each run begins with a rough one in PBEsol, which in a charged cell gives a BRMIX warning, as it starts from neutral atoms. Every run is a single point at a structure that r²SCAN relaxed in our DFT code, in a cell that a learned potential had quenched. A defect's structure is a minimum from a search about one site. It needn't be the lowest there, nor its charge the stable one. The cell has one defect for about 100 O, and a uniform background cancels any charge. Its O are matched to the perfect film's by the least movement, which also names any vacant site, and a distance from the defect is from the nearest of that site and its H. r²SCAN and LAK are meta-GGAs, and HSE06 is a screened hybrid. A quadrupole coupling, as NMR sees it, is C_Q = eQV_zz/h, where V_zz is the largest principal value in size of the electric field gradient at the nucleus, with the atoms at rest and no spin. η is that tensor's asymmetry, from 0 to 1, and near 1 the sign of C_Q means little. Q is 2.85783 for ²H, −25.58 for ¹⁷O, 772 for ¹¹⁵In, 107 for ⁷¹Ga and 122 for ⁶⁷Zn, in mb (Pyykkö, Mol. Phys. 116, 1328, 2018), the last good to 8%. The cores are frozen, so their polarisation is left out. The atoms described are any H, any hydroxyl's O, the nearest metal to any H on metal and, where electrons are trapped, the nearby metal or pair of metals whose spheres gain most s electrons in r²SCAN. Beside an H, those must also match the metals that hold the electrons in our DFT code. If that leaves no O or no metal, the most changed one is added, which is that within 4 Å whose 1s level the defect moves most, up or down. In, Ga and Zn count as bonded to O within 2.65, 2.35 and 2.5 Å, and to H within 2.45, 2.2 and 2.25, and H to O within 1.3.", "film's_making": "The film is modelled by 8 cubic, periodic and stoichiometric cells of 168 atoms, with no surface and no hydrogen of their own. A learned potential cooled each from a melt, at 10 K/ps from 1,900 to 700 K, at no pressure. r²SCAN relaxed the cells to zero pressure, though a cube keeps a shear stress of about 1 GPa, and aged them: it put a vacancy (neutral, and +2) or a proton at each O, or a hydride beside each metal atom, relaxed, undid that and relaxed again, and kept any form that was over 0.04 eV lower with no O–O or metal–metal bond. A wider search can still find lower ones. A sputtered or ALD film isn't made so, and its structure may differ.", "known_errors": "Against PySCF's r²SCAN with all electrons in 11 small molecules, the gradients at In, Ga and Zn were on average 10 to 12% too small with the usual potentials, and 2 to 4% with semicore ones, which free the next s and p shells. With either they were about 4% too small at O, and 3% too large at H. In four cells of amorphous InGaZnO₄, semicore potentials raised In's by 10%, Ga's by 9% and Zn's by 4%. No value here is corrected for that. In five defects' cells with the usual potentials, a cutoff of 600 eV or four k-points moved an element's in r²SCAN by under 1% on average. No larger cell was tried, and no second code has repeated a film.", "lab_check": "Against seven measured couplings of Zn, Ga and O in crystalline oxides and hydroxides, r²SCAN's median miss was 20%, which misses our bar of 15%, LAK's 20% and HSE06's 18%. r²SCAN's were 20 to 26% too small at three Ga, 43% at the one Zn, and up to 17% too large at three O. With semicore potentials, which we tried afterwards, its median miss was 18%. We found none at In or H, or in a film.", "series": "Quadrupole couplings: single H atoms in oxygen vacancies in amorphous InGaZnO₄", "cell": {"name": "cell 8, site 160", "atoms_with_no_defect": "In24 Ga24 Zn24 O96", "side_Å": 12.92, "film's_density_g/cm³": 5.84}, "charge": "+1", "hydrogen_is": "H on metal", "metals_about_the_vacant_site_in_the_perfect_film": "InZn3", "atoms_within_4_Å_of_the_defect_or_described_below,_by_their_numbers_in_this_cell,_xyz_in_Å": "the vacant site: 0.16 0.24 0.10; H 167: 0.00 0.00 0.00; Zn 50: -1.51 0.24 0.74; Zn 58: 0.27 0.68 -1.85; In 9: 0.75 -1.66 0.98; Zn 53: 0.74 2.77 -0.01; O 103: -0.62 2.35 -1.24; O 77: -1.62 -1.89 0.81; O 82: 2.77 -0.84 0.64; O 164: 2.14 0.25 -2.03; O 141: 1.31 -2.41 -1.00; O 105: 1.76 2.19 1.70; O 92: -1.58 1.24 2.38; O 107: 0.49 -0.94 3.00; O 159: -3.13 0.72 -0.03; Ga 42: 2.76 -1.27 -1.18; Zn 60: -2.40 -2.25 -0.97; O 135: -0.89 0.36 -3.36; O 130: -1.21 -2.18 -2.46; Ga 47: -0.57 0.42 3.67; O 149: 2.41 3.07 -1.06; Ga 45: 0.52 -2.92 -2.59; Zn 54: 2.39 1.08 3.24", "nuclei": [{"nucleus": "²H of atom 167", "is": "an H on metal", "neighbours_(and_how_many_O_each_metal_has)": "Zn at 1.70 Å (3 O), Zn at 1.99 Å (3 O), In at 2.07 Å (5 O); nearest O at 2.62 and 2.73 Å", "C_Q_MHz": {"r²SCAN": -0.036, "LAK": -0.038, "HSE06": -0.038}, "η": {"r²SCAN": 0.64, "LAK": 0.62, "HSE06": 0.64}}, {"nucleus": "¹⁷O of atom 103", "is": "the most changed O within 4 Å", "neighbours_(and_how_many_O_each_metal_has)": "Zn at 1.88 Å (4 O), Zn at 1.98 Å (3 O), Zn at 2.04 Å (4 O), In at 2.49 Å (6 O)", "from_the_defect_Å": 2.61, "in_the_perfect_film": "Zn at 1.93 Å (5 O), Zn at 1.96 Å (4 O), Zn at 2.13 Å (4 O), In at 2.36 Å (6 O)", "moved_from_there_Å": 0.1, "in_the_perfect_film_in_r²SCAN": {"C_Q_MHz": 1.85, "η": 0.76}, "C_Q_MHz": {"r²SCAN": -1.77, "LAK": -1.62, "HSE06": -1.9}, "η": {"r²SCAN": 0.43, "LAK": 0.39, "HSE06": 0.43}}, {"nucleus": "⁶⁷Zn of atom 50", "is": "the nearest metal to an H on metal", "neighbours": "O at 1.86, 1.92 and 2.14 Å; H at 1.70 Å; nearest metal In at 2.97 Å", "from_the_defect_Å": 1.7, "in_the_perfect_film": "O at 1.87, 1.92, 1.94 and 2.13 Å; nearest metal Zn at 3.05 Å", "moved_from_there_Å": 0.13, "in_the_perfect_film_in_r²SCAN": {"C_Q_MHz": 29.1, "η": 0.77}, "C_Q_MHz": {"r²SCAN": 28.4, "LAK": 28.9, "HSE06": 29.3}, "η": {"r²SCAN": 0.34, "LAK": 0.34, "HSE06": 0.36}}], "other_atoms_within_4_Å": {"columns": "the atom (and its neighbours), its distance from the defect in Å, C_Q in MHz in the perfect film in r²SCAN, the same here in r²SCAN, LAK and HSE06, and η here in r²SCAN", "rows": ["Zn 58 (3 O and 1 H, was 4 O) 1.99 30.4 36.0 36.5 36.3 0.37", "In 9 (5 O and 1 H, was 6 O) 2.07 -269 174 172 181 0.44", "Zn 53 (4 O, was 5 O) 2.59 -24.5 -23.5 -23.8 -24.9 0.95", "O 77 (InGaZn2) 2.62 2.62 2.45 2.29 2.60 0.65", "O 82 (In2Ga) 2.88 4.82 4.79 4.38 5.11 0.65", "O 164 (GaZn2) 2.90 5.23 5.63 5.26 5.78 0.48", "O 141 (InGa2) 2.92 4.66 4.95 4.59 5.15 0.24", "O 105 (InGaZn2) 2.98 3.22 3.47 3.28 3.57 0.11", "O 92 (InGaZn) 3.04 4.51 4.67 4.29 4.91 0.43", "O 107 (In2Ga) 3.15 5.15 5.63 5.28 5.86 0.16", "O 159 (InZn2) 3.22 5.09 5.29 4.90 5.53 0.53", "Ga 42 (4 O) 3.26 11.9 10.5 10.6 11.1 0.91", "Zn 60 (4 O) 3.43 21.0 19.4 19.8 19.8 0.20", "O 135 (Ga2Zn) 3.49 4.86 4.87 4.54 5.07 0.16", "O 130 (Ga2Zn) 3.50 5.13 5.15 4.92 5.27 0.07", "Ga 47 (4 O) 3.66 13.4 11.3 11.1 11.6 0.20", "O 149 (InZn3) 3.79 -2.48 -2.34 -2.26 -2.42 0.90", "Ga 45 (4 O) 3.94 19.1 18.2 18.2 18.9 0.71", "Zn 54 (4 O) 3.94 25.9 25.0 25.6 25.5 0.85"]}, "run_times": ["r²SCAN ground state, with core levels and field gradients, in VASP, 2 runs (168 atoms): 456 to 492 s each on 16 vCPUs (AMD EPYC, Intel Xeon).", "LAK ground state, with core levels and field gradients, in VASP (168 atoms): 652 s on 16 vCPUs (Intel Xeon).", "HSE06 ground state, with core levels and field gradients, in VASP (168 atoms): 3,350 s on 16 vCPUs (Intel Xeon)."]}